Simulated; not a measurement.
{"formula": "GaAl3As4", "space_group": "P-43m", "property": "second-order optical susceptibility", "method": {"name": "r²SCAN perturbation theory to third order, for the electrons at low frequency with the ions held", "program": "The DFT code, with our own scripts for the figures over directions", "known_error": "In our tests on 17 crystals with gaps over 1.5 eV in r²SCAN, a main entry was typically 15% from the one measured with infrared light and at worst 3 times it, in NaNO₂, and small entries were far rougher."}, "notes": ["The response has local fields but no excitons, and keeps r²SCAN's own gap, which is about 1.5 eV on its k-mesh, though a mesh can miss the band edges.", "d is half of χ⁽²⁾, in Voigt's notation with x, y and z along a, b and c. Symmetry, and Kleinman's at low frequency, gives the entries that aren't listed, and all change sign in the inverted crystal.", "A powder's d is Kurtz and Perry's root mean square over orientations, which ignores phase matching. The largest d is a size, without its sign.", "A direction in square brackets is a lattice vector's.", "The remaining notes are on the crystal's structure and ground state.", "The gap in r²SCAN is typically 20 to 30% too narrow, by our tests."], "values": {"powder_d_pm_per_V": 34.2, "largest_d_with_pump_and_harmonic_polarised_alike_pm_per_V": 46.7, "light_polarised_for_that_d": "along [111]", "d_pm_per_V": {"d14": 40.5}, "refractive_index": 2.994, "miller_ratio_pm_per_V": 0.068}, "measured": ["Measured on Al0.75Ga0.25As (alloy, F-43m): refractive index 3.027 (film, at 1550 nm, m-line grating coupling).", "Measured on Al0.75Ga0.25As (alloy, F-43m): refractive index 3.08 (film, at 1310 nm, m-line grating coupling)."], "structure": {"cell": {"a": 5.677}, "sites": [["Ga", "1a", 0, 0, 0], ["Al", "3c", 0, 0.5, 0.5], ["As", "4e", 0.2504, 0.2504, 0.2504]], "relaxed_in": "r²SCAN", "starting_structure": "an ordered model of a disordered alloy, made by putting other elements into a structure from the Materials Project or the Crystallography Open Database and relaxing it with the learned potential PET-OMat"}, "ground_state": {"method": "r²SCAN", "program": "dft", "energy_above_hull_meV_per_atom": 3, "magnetic_order": "none"}, "notes_on_the_results": {"notes": ["Miller's ratio is the powder's d over the cube of the mean linear susceptibility. The run bounds its own numerical error at 0.03 pm/V in an entry of d."]}, "run_times": {"this_property": ["r²SCAN DFPT Raman tensors and χ⁽²⁾ with their ground state (8 atoms, 4×4×4 k-mesh, 7×7×7 k-mesh for the density and further k-points of its own for the field's response): 93 s on 16 vCPUs (AMD EPYC)."]}}